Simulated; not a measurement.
{"formula": "NbBi2", "space_group": "C2/m", "property": "plasma frequency and Fermi velocity", "method": {"name": "r²SCAN+rVV10", "program": "The DFT code and BoltzTraP2 26.3.1", "known_error": "In our tests on 28 metals, its plasma frequencies missed the measured ones by 13% in the median and were mostly too high, most of all in the magnets Fe and FeSn, at 1.7 and 2.6 times the measured."}, "notes": ["BoltzTraP2 interpolated the bands from 2871 irreducible k-points. The sums over the Fermi surface are at 300 K, without spin–orbit coupling. The plasma frequency is Drude's, unscreened. All electrons are taken to have one mean free path λ, which isn't calculated. Correlations that make electrons heavier are left out."], "values": {"plasma_frequency_eV": 1.6, "rms_fermi_velocity_1e5_m_per_s": 3.67, "resistivity_times_mean_free_path_1e-16_ohm_m2": 74.9, "lowest_plasma_frequency_eV": 1.37, "highest_plasma_frequency_eV": 1.74, "resistivity_times_mean_free_path_along_best_axis_1e-16_ohm_m2": 65.9, "resistivity_times_mean_free_path_along_worst_axis_1e-16_ohm_m2": 91.9}, "structure": {"cell": {"a": 10.74, "b": 3.776, "c": 8.61, "beta": 120.58}, "sites": [["Nb", "4i", 0.148, 0, 0.1858], ["Bi", "4i", 0.1519, 0, 0.5393], ["Bi", "4i", 0.4064, 0, 0.1145]], "relaxed_in": "r²SCAN+rVV10", "starting_structure": "a calculated one from the Alexandria database"}, "ground_state": {"method": "r²SCAN+rVV10", "program": "dft", "energy_above_hull_meV_per_atom": 44, "magnetic_order": "none"}, "notes_on_the_results": {"notes": ["The plasma frequency is 1.74 eV at 2° from [101], 1.67 along b and 1.37 at 13° from [10−1], with a root mean square of 1.60. On their own k-mesh, these sums have 0.18 states per eV and atom at the Fermi level.", "The resistivity times λ is 65.9 × 10⁻¹⁶ Ω m² at 18° from the normal to the bc plane, 71.5 along b and 91.9 at 18° from c, with a harmonic mean of 74.9."]}, "run_times": {"this_property": ["r²SCAN+rVV10 single point with band energies, 8 runs (6 atoms, 300 k-points): from 10 s (bands at 144 k-points) to 25 s (bands at 1,436 k-points) on 16 vCPUs (AMD EPYC), summing to 2.0 min.", "BoltzTraP2, band interpolation and Boltzmann transport, 4 runs (6 atoms): from 3 s (3 bands, 144 irreducible k-points) to 48 s (4 bands, 2,871 irreducible k-points) on 4 vCPUs (AMD EPYC), summing to 62 s.", "Together these used 36 vCPU-minutes."]}}